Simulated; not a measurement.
{"formula": "Y3BO6", "space_group": "Cmc2_1", "property": "orbital make-up of the electronic states", "method": {"name": "r²SCAN, with Löwdin's projections of the states", "program": "our DFT code", "known_error": "In our tests on 61 crystals, our DFT code and VASP agreed within 0.05 eV on a centre and 1 point on a share nine times in ten, but another choice of orbitals often changes a share by 10 to 60% of itself, and typically moves a centre by 0.1 eV, or by 0.3 for an early metal's d and 0.7 for a metal's p."}, "notes": ["Our DFT code projects the states on free atoms' orbitals, made orthogonal by Löwdin's method, and our own script averages over energy, so counts and shares are approximate.", "A shell's centre is the mean energy of the middle 80% of its filled states, over all its element's atoms, and its marks are the means around their 10% and 90% points. Its count includes its share of the bonds, so a formally empty shell has one too.", "What a shell has below the lowest energy that is counted, as in the 2s bands of N, O and F, is left out, so its count can be short.", "Energies are from the valence-band top, and states are counted down to −12 eV. A shell may have gaps between its marks, so its centre is a mean and needn't be a level. Weight in a distant band can pull a mark far out, and the centre too.", "The shares of the highest filled and the lowest empty state are means over any states that are degenerate with them. Those within 0.3 eV can differ, since a flatter band nearby can outweigh that state.", "The rest of the states lies in shells that aren't named, such as most elements' outer s, or in no orbital, as between the atoms. Most metals' empty p shells aren't projected on, so their neighbours' counts and shares take in part of that weight.", "The d shell of Y is wide enough to take in part of the neighbours' states, so its weight in the filled states can be too high.", "The remaining notes are on the crystal's structure and ground state.", "The gap in r²SCAN is typically 20 to 30% too narrow, by our tests."], "values": {"filled_shells": {"Y 4d": {"electrons_per_atom": 1.2, "centre_eV": -2.61, "lower_mark_eV": -4.7, "upper_mark_eV": -1.1}, "B 2p": {"electrons_per_atom": 1.0, "centre_eV": -4.54, "lower_mark_eV": -4.9, "upper_mark_eV": -3.5}, "O 2p": {"electrons_per_atom": 4.9, "centre_eV": -2.18, "lower_mark_eV": -4.8, "upper_mark_eV": -0.6}}, "shares_within_0.3_eV_of_the_valence_band_top_percent": {"O 2p": 93, "Y 4d": 4, "the rest": 2}, "shares_within_0.3_eV_of_the_conduction_band_bottom_percent": {"Y 4d": 84, "O 2p": 10, "B 2p": 1, "the rest": 6}, "shares_of_the_highest_filled_state_percent": {"O 2p": 96, "Y 4d": 2, "the rest": 2}, "shares_of_the_lowest_empty_state_percent": {"Y 4d": 86, "O 2p": 7, "B 2p": 1, "the rest": 5}}, "structure": {"cell": {"a": 8.702, "b": 10.907, "c": 5.128}, "sites": [["Y", "4a", 0, 0.1056, 0], ["Y", "8b", 0.1909, 0.3914, 0.0447], ["B", "4a", 0, 0.3064, 0.5963], ["O", "4a", 0, 0.2946, 0.3039], ["O", "4a", 0, 0.4368, 0.6981], ["O", "8b", 0.1381, 0.2452, 0.7203], ["O", "8b", 0.1604, 0.0138, 0.2759]], "relaxed_in": "r²SCAN", "starting_structure": "a calculated one from the Alexandria database"}, "ground_state": {"method": "r²SCAN", "program": "our DFT code", "energy_above_hull_meV_per_atom": 76, "magnetic_order": "none"}, "run_times": {"this_property": ["Our DFT code, r²SCAN single point with density of states (20 atoms, 80 k-points, 704-point k-mesh for the density of states): 33 s on 16 vCPUs (AMD EPYC)."]}}